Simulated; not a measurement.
{"formula": "Pd3Be", "space_group": "Cmcm", "property": "orbital make-up of the electronic states", "method": {"name": "r²SCAN, with Löwdin's projections of the states", "program": "our DFT code", "known_error": "In our tests on 61 crystals, our DFT code and VASP agreed within 0.05 eV on a centre and 1 point on a share nine times in ten, but another choice of orbitals often changes a share by 10 to 60% of itself, and typically moves a centre by 0.1 eV, or by 0.3 for an early metal's d and 0.7 for a metal's p."}, "notes": ["Our DFT code projects the states on free atoms' orbitals, made orthogonal by Löwdin's method, and our own script averages over energy, so counts and shares are approximate.", "A shell's centre is the mean energy of the middle 80% of its filled states, over all its element's atoms, and its marks are the means around their 10% and 90% points. Its count includes its share of the bonds, so a formally empty shell has one too.", "Energies are from the Fermi level, and states are counted down to −12 eV. A shell may have gaps between its marks, so its centre is a mean and needn't be a level. Weight in a distant band can pull a mark far out, and the centre too.", "Densities of states are of both spins, and are converged to about 5%, except beside narrow peaks and in dips. Those at the Fermi level are averaged over about 0.1 eV, so beside a steep edge they take in its tail.", "The rest of the states lies in shells that aren't named, such as most elements' outer s, or in no orbital, as between the atoms. Most metals' empty p shells aren't projected on, so their neighbours' counts and shares take in part of that weight."], "values": {"filled_shells": {"Pd 4d": {"electrons_per_atom": 9.3, "centre_eV": -2.7, "lower_mark_eV": -4.8, "upper_mark_eV": -0.7}}, "states_at_the_fermi_level_per_eV_per_atom": 0.3, "mean_states_per_eV_per_atom_in_ranges_from_the_fermi_level": {"−1.5 to 0 eV": 1.25, "−0.3 to 0 eV": 0.39, "0 to 0.3 eV": 0.29, "0 to 1.5 eV": 0.29}, "shares_at_the_fermi_level_percent": {"Pd 4d": 67, "the rest": 33}, "states_at_the_fermi_level_per_eV_per_atom_of_its_element": {"Pd 4d": 0.27}}, "structure": {"cell": {"a": 2.871, "b": 9.532, "c": 7.64}, "sites": [["Pd", "4c", 0, 0.069, 0.25], ["Pd", "8f", 0, 0.3638, 0.0615], ["Be", "4c", 0, 0.7554, 0.25]], "relaxed_in": "r²SCAN", "starting_structure": "a calculated one from the Materials Project"}, "ground_state": {"method": "r²SCAN", "program": "our DFT code", "energy_above_hull_meV_per_atom": 5, "magnetic_order": "none"}, "notes_on_the_results": {"notes": ["Within 1.5 eV of the Fermi level the density of states, per eV and atom and averaged over about 0.1 eV, is highest (1.72) at −0.60 eV. Within 1.5 eV of the Fermi level it is lowest (0.26) at +1.15 eV.", "The remaining notes are on the crystal's structure and ground state.", "The crystal lies 5 meV per atom above another structure of this formula, one from our own calculations in space group P4/mmm."]}, "run_times": {"this_property": ["Our DFT code, r²SCAN single point with density of states (8 atoms, 845 k-points, 5,184-point k-mesh for the density of states): 26 s on 16 vCPUs (AMD EPYC)."]}}